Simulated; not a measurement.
{"formula": "Ti6SiSb2", "space_group": "P-62m", "property": "optical response and colour of a metal", "method": {"name": "r²SCAN", "program": "dft", "known_error": "In our tests on 21 metals, its reflectance near 633 nm missed the measured one by 4 percentage points in the median, but by 19 to 28 in copper, TiN and AuAl₂, and in an earlier test by 38 in VN."}, "notes": ["The spectrum is that of independent particles, without local fields or spin–orbit coupling. The free electrons' damping isn't calculated, but taken as 0.1 eV. The transitions between bands are smeared by 0.1 eV, and their lifetimes, which would smooth peaks and dips, are left out.", "A reflectance is a flat surface's at normal incidence, and the colour is that of its mirror reflection in daylight. They and ε are means over polarisations. The film is free-standing and has that mean ε, and the sunlight is AM1.5G. The sphere is far smaller than the wavelength, and a value for a range is a mean over photon energy. The dip is the lowest clear local minimum from 390 to 750 nm, and its place is only rough.", "The lowest plasmon is taken as the first energy at which ε₁ rises through zero with an ε₂ under 2, or under 5 if that zero is sharp. The strongest peak of energy loss can lie far higher. Over 8 eV ε₁ often grazes zero, so the plasmon can be many eV wide, and another zero could have counted. Its energy hasn't been tested against measurement."], "values": {"unscreened_plasma_energy_of_free_electrons_eV": 1.54, "least_unscreened_plasma_energy_over_polarisations_eV": 1.48, "polarisation_of_plasmon_and_onset": "along c", "lowest_plasmon_eV": 17.91, "interband_onset_eV": null, "reflectance_percent": {"450 nm": 42, "550 nm": 45, "633 nm": 57, "650 nm": 59}, "permittivity_at_633_nm": {"ε1": -4.6, "ε2": 15}, "dip_in_reflectance": {"wavelength_nm": 480, "reflectance_percent": 42}, "interband_ε2": {"0.5 eV": 42, "0.75 eV": 48, "1 eV": 41, "1.25 eV": 39, "1.5 eV": 38, "2 eV": 14, "3 eV": 15, "5 eV": 11}, "plasmonic_quality_−ε1/ε2_at_633_nm": 0.3, "colour_CIELAB": {"L*": 74, "a*": 7, "b*": 5, "C*": 8}, "sunlight_absorbed_by_an_opaque_piece_percent": 44, "daylight_through_a_10_nm_film_percent": 33, "width_of_hyperbolic_range_eV": 0.0, "absorption_of_a_small_sphere_in_water_um2_per_um3": {"400 to 700 nm": 16, "700 to 1350 nm": 3.8}, "mean_interband_ε2_from_800_to_2500_nm": 42}, "structure": {"cell": {"a": 7.049, "c": 3.72}, "sites": [["Ti", "3f", 0.387, 0, 0], ["Ti", "3g", 0.7639, 0, 0.5], ["Si", "1a", 0, 0, 0], ["Sb", "2d", "1/3", "2/3", 0.5]], "relaxed_in": "r²SCAN", "starting_structure": "a calculated one from the Open Quantum Materials Database"}, "ground_state": {"method": "r²SCAN", "program": "dft", "energy_above_hull_meV_per_atom": 0, "magnetic_order": "none"}, "notes_on_the_results": {"notes": ["The free electrons' plasma energy is 1.54 eV (1.5 across c and 1.7 along c). The plasmon is given for light polarised along c, where the crystal conducts best. That polarisation's ε₁ first rises through zero at 0.16 eV, but with an ε₂ of 80 that is too damped to count as a plasmon. The lowest zero that is sharp, or has little loss, is the plasmon at 17.91 eV.", "Up to 8 eV, the mean ε₂ of the transitions between bands has local peaks of 49 at 0.8 eV, 16 at 3.0 eV and 12 at 4.8 eV. For light polarised along c, the ε₂ of the transitions between bands is already over 1 at 0.3 eV, the lowest energy that is looked at, so no onset is given. A clear window, in which it stays under 1 just above the plasmon, is looked for only where the plasmon lies under 5 eV.", "At 633 nm, depending on the polarisation, it reflects 58% across c and 53% along c, a contrast of 5 points.", "Between 0.5 and 5 eV, a small sphere of it in water absorbs with its most prominent peak at 3.84 eV, where its cross-section for each volume is 46 μm² per μm³ and ε is −0.78 + 7.2i for the polarisation that absorbs most. The sphere's plasmon needs ε₁ near −3.5 and a small ε₂.", "From 3.10 eV to 3.44 eV, ε₁ is negative for one polarisation and positive for another, and that is the widest of several such stretches. But to count as hyperbolic it has to be larger in size than ε₂ in both, and no such range is 0.05 eV wide. Within that stretch it comes nearest at 3.32 eV, where ε is 1.0 + 13i across c and −4.4 + 14i along c."]}, "run_times": {"this_property": ["r²SCAN single point with independent-particle optics (9 atoms, 432 k-points, 78 empty bands): 25 min on 4 vCPUs (AMD EPYC)."]}}